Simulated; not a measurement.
{"formula": "HfTiP", "space_group": "Pnma", "property": "plasma frequency and Fermi velocity", "method": {"name": "r²SCAN", "program": "The DFT code and BoltzTraP2 26.3.1", "known_error": "In our tests on 28 metals, its plasma frequencies missed the measured ones by 13% in the median and were mostly too high, most of all in the magnets Fe and FeSn, at 1.7 and 2.6 times the measured."}, "notes": ["BoltzTraP2 interpolated the bands from 196 irreducible k-points. The sums over the Fermi surface are at 300 K, without spin–orbit coupling. The plasma frequency is Drude's, unscreened. All electrons are taken to have one mean free path λ, which isn't calculated. Correlations that make electrons heavier are left out.", "These are the figures of the magnetic order that is given, and can change much with that order."], "caution": "The crystal's structure or ground state is in some doubt; see the notes after the results.", "values": {"plasma_frequency_eV": 2.87, "rms_fermi_velocity_1e5_m_per_s": 2.6, "resistivity_times_mean_free_path_1e-16_ohm_m2": 17.1, "lowest_plasma_frequency_eV": 2.31, "highest_plasma_frequency_eV": 3.12, "resistivity_times_mean_free_path_along_best_axis_1e-16_ohm_m2": 14.2, "resistivity_times_mean_free_path_along_worst_axis_1e-16_ohm_m2": 25.4, "spin_polarisation_of_current_percent": 4}, "structure": {"cell": {"a": 6.705, "b": 3.54, "c": 8.123}, "sites": [["Hf", "4c", 0.0379, 0.25, 0.168], ["Ti", "4c", 0.1346, 0.25, 0.5589], ["P", "4c", 0.2605, 0.25, 0.8596]], "relaxed_in": "r²SCAN", "starting_structure": "a calculated one from the Open Quantum Materials Database"}, "ground_state": {"method": "r²SCAN", "program": "dft", "energy_above_hull_meV_per_atom": 0, "magnetic_order": "ferromagnetic", "kind_of_order_is_decided_in_this_method": false}, "notes_on_the_results": {"notes": ["The plasma frequency is 3.12 eV along b, 3.09 along c and 2.31 along a, with a root mean square of 2.87.", "The resistivity times λ is 14.2 × 10⁻¹⁶ Ω m² along b, 15.2 along c and 25.4 along a, with a harmonic mean of 17.1.", "The mean plasma frequency is 2.07 eV for the majority spin and 1.98 eV for the minority spin, which add in squares. In these sums the two spins have 0.23 and 0.52 states per eV and atom, with root-mean-square velocities of 3.39 and 2.16 × 10⁵ m/s. With one relaxation time, the current's spin polarisation is 4%, in favour of the majority spin.", "The remaining notes are on the crystal's structure and ground state.", "The magnetic order is undecided, since the lowest states are too close to rank with confidence. DFT often gives a metal weak moments that the real one lacks, so this one's may not be real."]}, "run_times": {"this_property": ["r²SCAN single point with band energies, 3 runs (12 atoms, 420 k-points, spin-polarised): from 25 s (bands at 75 k-points) to 44 s (bands at 320 k-points) on 16 vCPUs (AMD EPYC), summing to 1.7 min.", "BoltzTraP2, band interpolation and Boltzmann transport, 2 runs (12 atoms): 3 s (14 bands, 75 irreducible k-points) and 3 s (15 bands, 196 irreducible k-points) on 4 vCPUs (AMD EPYC).", "Together these used 27 vCPU-minutes."]}}